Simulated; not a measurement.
{"formula": "Zr5Ge3", "space_group": "P6_3/mcm", "property": "relaxed structure and ground state", "method": {"name": "r²SCAN0", "program": "dft", "in_general": "The crystal is relaxed with density functional theory in a plane-wave PAW code, using r²SCAN0, a hybrid of r²SCAN with a quarter of exact exchange, with spin. DFT starts from a learned potential's guess (PET-MAD or PET-OMat) where that lies near the starting structure, and from the starting structure too where the guess goes far. A few collinear magnetic orders are tried wherever a moment survives, and the relaxation keeps the starting symmetry unless such an order lowers it. All this is at 0 K, for perfectly ordered crystals, without zero-point energy, spin–orbit coupling, a Hubbard U or long-range dispersion forces. Here r²SCAN relaxes each crystal first and searches its magnetic orders. r²SCAN0 then relaxes it again on a coarser k-mesh, and its energy is corrected to the usual mesh by the change that r²SCAN shows between the two. In HSE06, where we tested it, that leaves an error of about 2 meV per atom in an insulator, and up to 20 in a metal. Where both functionals give a crystal no moments and a gap of over 0.15 eV, and r²SCAN shows that the coarser mesh displaces its structure, that is corrected in the same way."}, "notes": ["r²SCAN0 began from r²SCAN's result, and ran on a coarser k-mesh. Its energy is corrected to the usual mesh by the change that r²SCAN shows between the two, which in a metal leaves it uncertain by 5 to 20 meV per atom."], "values": {"volume_Å3_per_atom": 19.61, "density_g_per_cm3": 7.13, "formation_energy_eV_per_atom": -0.949, "band_gap_eV": 0.0, "magnetic_order": "none"}, "structure": {"cell": {"a": 8.062, "c": 5.575}, "sites": [["Zr", "4d", "1/3", "2/3", 0], ["Zr", "6g", 0.2547, 0, 0.25], ["Ge", "6g", 0.6124, 0, 0.25]], "relaxed_in": "r²SCAN0", "starting_structure": "a calculated one from the Materials Project", "before_relaxation": {"space_group": "P6_3/mcm", "cell": {"a": 8.077, "c": 5.62}, "sites": [["Zr", "4d", "1/3", "2/3", 0], ["Zr", "6g", 0.2541, 0, 0.25], ["Ge", "6g", 0.6119, 0, 0.25]]}}, "notes_on_the_results": {"notes": ["Relaxed Zr₅Ge₃: space group P6_3/mcm, 16 atoms in the primitive cell, 19.61 Å³ per atom, 7.13 g/cm³", "Neighbours: Zr1 has 8 Zr (2 at 2.79 and 6 at 3.36 Å) and 6 Ge at 2.86 Å. Zr2 has 5 Ge (2 at 2.75, 1 at 2.88 and 2 at 2.99 Å) and 10 Zr (4 at 3.36, 4 at 3.46 and 2 at 3.56 Å). Ge has 9 Zr at 2.75 to 2.99 Å. The shortest Ge–Ge distance is 3.32 Å.", "Formation energy: −0.949 eV per atom, from ω-Zr (space group P6/mmm; r²SCAN0 puts this form 18 meV per atom lower than hcp Zr) and Ge (space group Fd-3m).", "Magnetism: no moments. No lower state with moments came from a search in r²SCAN.", "r²SCAN had relaxed the crystal to 19.86 Å³ per atom.", "Band gap (r²SCAN0): none, so it is a metal."]}, "run_times": {"this_calculation": ["r²SCAN single point, 7 runs (16 atoms): from 6 s (45 k-points) to 68 s (324 k-points) on 4 vCPUs, summing to 2.8 min.", "r²SCAN relaxation, 2 runs (16 atoms): 28 s (175 k-points, 5 steps) and 57 s (324 k-points, 3 steps) on 4 vCPUs (Intel Xeon).", "r²SCAN0 relaxation (16 atoms, 45 k-points, 5 steps): 7.1 min on 16 vCPUs (Intel Xeon).", "Together these used 2.2 vCPU-hours."]}}